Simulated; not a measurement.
{"material": "amorphous Al₇₆Mg₂₄ oxide", "nominal_atomic_percent": {"Al": 31.93, "Mg": 10.08, "O": 57.98}, "how_its_cells_were_made": "The learned potential PET-MAD-S 1.6 cooled 6 melts of about 100 atoms (starting temperature 3100 to 3500 K) at 68 to 76 K/ps, with its pressure corrected to DFT's, to 45% of their starting temperature, and then to 300 K in a few ps. VASP, in r²SCAN+rVV10 without spin, then relaxed each glass's atoms and volume at 0 K. Springs kept the hot anions from pairing. So fast a quench leaves more disorder than a real glass has, and the composition may really crystallise or unmix.", "cell": "Number 5 of 6. One cell's values scatter about the glass's.", "atoms_in_the_cell": {"Al": 32, "Mg": 10, "O": 58}, "structure": {"method": "A learned potential's quench, last relaxed in r²SCAN+rVV10 by our DFT code.", "cubic_cell_side_angstrom": 10.419, "positions_angstrom": {"Al": [[6.52, 3.13, 5.72], [9.82, 10.21, 1.2], [4.83, 9.07, 1.3], [2.05, 2.63, 5.1], [8.37, 2.6, 9.31], [1.94, 6.42, 4.18], [4.9, 6.34, 8.15], [2.9, 7.61, 7.33], [2.49, 0.15, 6.19], [8.81, 2.95, 3.89], [7.22, 10.13, 10.22], [7.0, 5.21, 2.61], [0.09, 8.06, 3.28], [7.08, 0.51, 4.35], [3.0, 4.43, 9.41], [8.63, 8.9, 5.89], [4.38, 9.67, 8.73], [9.98, 5.16, 2.62], [6.97, 0.39, 7.35], [4.01, 6.01, 1.74], [3.16, 9.15, 3.52], [10.35, 4.7, 10.2], [10.18, 1.05, 6.95], [5.09, 3.87, 0.36], [2.15, 0.96, 2.43], [1.33, 9.66, 8.94], [7.56, 7.78, 8.23], [6.59, 4.46, 8.62], [10.32, 6.88, 8.11], [6.28, 8.08, 3.53], [4.72, 2.41, 3.29], [1.82, 5.32, 6.71]], "Mg": [[1.94, 3.74, 1.89], [9.46, 3.89, 6.92], [0.7, 2.09, 9.88], [6.99, 2.04, 1.67], [10.32, 0.38, 4.24], [8.7, 7.31, 0.66], [5.2, 8.58, 6.05], [3.73, 1.32, 0.19], [4.78, 5.53, 4.8], [4.45, 2.25, 7.63]], "O": [[2.9, 10.3, 9.42], [6.41, 8.68, 1.93], [2.84, 2.38, 3.45], [3.91, 7.64, 1.31], [4.67, 6.71, 6.42], [8.59, 1.21, 3.84], [3.45, 9.24, 6.77], [3.51, 10.2, 2.08], [6.6, 1.35, 5.86], [2.11, 4.33, 5.37], [8.16, 0.49, 1.05], [5.38, 10.06, 10.32], [3.08, 1.81, 6.3], [8.76, 0.11, 6.57], [5.23, 0.48, 7.84], [7.8, 8.53, 9.78], [6.8, 8.98, 7.18], [0.51, 0.37, 2.44], [9.04, 7.75, 7.23], [2.26, 10.4, 4.44], [4.98, 5.05, 9.36], [0.46, 1.84, 5.49], [0.19, 6.33, 3.78], [8.21, 3.57, 5.44], [4.66, 8.56, 4.16], [4.26, 7.9, 8.66], [8.49, 5.9, 2.01], [3.3, 4.7, 0.75], [5.86, 1.07, 3.29], [0.19, 10.4, 10.03], [0.68, 5.13, 1.31], [5.6, 5.19, 1.57], [5.27, 3.58, 4.51], [7.6, 0.94, 8.93], [10.31, 3.6, 3.34], [0.18, 5.43, 7.19], [6.71, 6.28, 8.23], [6.71, 3.27, 10.13], [1.34, 7.96, 8.36], [2.95, 5.66, 8.03], [4.89, 2.51, 1.52], [9.52, 3.14, 0.14], [1.87, 8.01, 3.34], [1.11, 10.41, 7.32], [2.03, 1.97, 0.98], [6.4, 6.35, 3.87], [9.9, 2.22, 8.14], [3.33, 5.68, 3.37], [8.22, 4.05, 8.31], [9.9, 8.93, 4.67], [9.69, 6.29, 9.65], [1.31, 3.98, 9.34], [9.75, 8.52, 1.76], [3.88, 2.85, 9.39], [7.21, 9.14, 4.67], [7.53, 3.54, 2.82], [2.07, 6.89, 5.89], [5.78, 3.67, 7.21]]}}, "density": {"method": "The volume that VASP's r²SCAN+rVV10 gave after the learned potential's quench.", "known_error": "It was 4% from the measured density (root mean square) in 45 oxide glasses and dense films.", "g_per_cm3": 2.99}, "thermal_conductivity": {"method": "Calculated by the harmonic theory of Allen and Feldman, in r²SCAN+rVV10 without spin, by our plane-wave PAW DFT code. That relaxed the cell's atoms again at its volume, to 0.003 eV/Å, and found its force constants by perturbation theory, at 500 eV and Γ. They were interpolated to 4×4×4 wavevectors, with the long-ranged forces of the Born charges. A mode's diffusivity sums its couplings to the others by the heat flux, and we gave that sum's delta function a Gaussian's standard deviation of 1.5 meV, which is four spacings of the lower half of the modes. The modes have Bose–Einstein statistics, and the structure is frozen at every temperature. Anharmonicity, the long free paths of sound waves, any electrons' heat and a film's interfaces are left out.", "known_error": "It usually reads low, and it failed its check on films. For about 55 bulk oxide glasses at room temperature, it gave a median 0.8 of the measured value, and 0.65 to 1.1 for eight in ten. About a quarter of those were measured as diffusivities, which we multiplied by our own heat capacities. For 19 oxide and nitride films the median was 0.8 too, but that range was 0.5 to 1.6, and it predicted the changes between one laboratory's films no better than assuming none. In–Zn and In–Ga–Zn oxides read 0.45 to 0.75, and no oxide of Hf or Zr could be checked. Other temperatures are nearly unchecked, and the cold values can be much lower still, as Si₃N₄'s was at 100 K.", "at_300_k_w_per_m_k": 1.45, "along_x_y_and_z_at_300_k_w_per_m_k": [1.48, 1.47, 1.41], "by_temperature_w_per_m_k": {"100 K": 0.581, "150 K": 0.911, "200 K": 1.15, "250 K": 1.33, "300 K": 1.45, "400 K": 1.61, "500 K": 1.7, "600 K": 1.76}}, "dielectric_response": {"method": "Perturbation theory in r²SCAN+rVV10 by our DFT code, on a shifted 2×2×2 mesh, with the ions' part from the harmonic modes at Γ. One soft mode can dominate that part in a cell.", "known_error": "These weren't themselves checked against measurements. In 356 oxide cells both constants were a median 2% above those of a method in VASP, whose static constant erred by about 25% against measured oxides. That one was 1.6 to 1.8 times too high for five of nine films with much La or Zr, and only 0.4 to 0.6 of the four highest measured constants, those of Nb₂O₅, SrTa₂O₆, LaLuO₃ and a bismuth borate.", "electronic_dielectric_constant": 2.73, "static_dielectric_constant": 8.89, "mean_born_charges_e": {"Al": 2.66, "Mg": 2.02, "O": -1.82}}, "run_times": ["r²SCAN+rVV10 relaxation, perturbation theory with a field and Allen–Feldman sums in our DFT code (100 atoms): 278 s on 16 vCPUs (AMD EPYC)."]}